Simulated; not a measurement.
{"formula": "Ra2CrN3", "space_group": "P-1", "property": "electric field gradients and quadrupole couplings", "method": {"name": "r²SCAN", "program": "dft", "known_error": "In our tests on 74 crystals, 83 quadrupole couplings of various elements lay typically 10% from the measured ones, and within 25% four times in five, though small ones can be far off."}, "notes": ["The gradients are for atoms at rest. Vzz is the tensor's principal value of largest size. A coupling is the size of eQVzz/h, for the isotope's tabulated quadrupole moment Q (Stone, IAEA, INDC(NDS)-0833, 2021). A site's number counts its element's sites in the structure's order.", "We haven't compared a gradient at Ra1 and Ra2 with measurement, so the known error doesn't cover it.", "The values leave out spin–orbit coupling.", "The remaining notes are on the crystal's structure and ground state.", "Rough estimates, from structures that learned potentials relaxed, put some other structures of this formula higher, and DFT didn't calculate them.", "Nearly all the compounds of Ra from which the hull is built are copies of like elements' compounds, so a missing competing phase is likelier than usual."], "caution": "Some of these results are doubtful; see the notes after them.", "structure": {"cell": {"a": 6.113, "b": 6.421, "c": 7.198, "alpha": 72.99, "beta": 67.4, "gamma": 63.96}, "sites": [["Ra", "2i", 0.0823, 0.1842, 0.1665], ["Ra", "2i", 0.3389, 0.5585, 0.3074], ["Cr", "2i", 0.3691, 0.0554, 0.6723], ["N", "2i", 0.1507, 0.3316, 0.7264], ["N", "2i", 0.3186, 0.9268, 0.4961], ["N", "2i", 0.4013, 0.8554, 0.886]], "relaxed_in": "r²SCAN", "starting_structure": "a guess, made by putting other elements into another crystal's structure, with its cell estimated from like compounds, by learned potentials and a fit to DFT's volumes"}, "values": {"sites": {"Ra1": {"Vzz_1e21_V_per_m2": -26.5, "asymmetry": 0.94}, "Ra2": {"Vzz_1e21_V_per_m2": 12.8, "asymmetry": 0.44}, "Cr": {"Vzz_1e21_V_per_m2": 4.67, "asymmetry": 0.91, "isotope": "53Cr", "quadrupole_coupling_size_MHz": 17.0, "highest_NQR_line_MHz": 9.56}, "N1": {"Vzz_1e21_V_per_m2": 2.66, "asymmetry": 0.37, "Vzz_axis": "at 85° to its shortest bond (to Cr)", "isotope": "14N", "quadrupole_coupling_size_MHz": 1.32, "highest_NQR_line_MHz": 1.11}, "N2": {"Vzz_1e21_V_per_m2": -1.99, "asymmetry": 0.63, "Vzz_axis": "at 44° to its shortest bond (to Cr)", "isotope": "14N", "quadrupole_coupling_size_MHz": 0.986, "highest_NQR_line_MHz": 0.894}, "N3": {"Vzz_1e21_V_per_m2": 2.45, "asymmetry": 0.36, "Vzz_axis": "at 86° to its shortest bond (to Cr)", "isotope": "14N", "quadrupole_coupling_size_MHz": 1.21, "highest_NQR_line_MHz": 1.02}}}, "ground_state": {"method": "r²SCAN", "program": "dft", "energy_above_hull_meV_per_atom": 0, "magnetic_order": "none"}, "notes_on_the_results": {"notes": ["By Löwdin's projections, N1's p orbital along the axis of Vzz holds 1.31 electrons, and the two across it 1.39 each on average; N2's p orbital along the axis of Vzz holds 1.41 electrons, and the two across it 1.34 each on average; N3's p orbital along the axis of Vzz holds 1.30 electrons, and the two across it 1.37 each on average. These counts move charge from anions to cations, so they compare only between sites with like neighbours, and to about 0.03 electron. In our tests an imbalance of under 0.2 electron followed the gradient poorly.", "Where the asymmetry is near 1, Vzz's sign and axis say little.", "The remaining notes are on the crystal's structure and ground state.", "At its size, the gap in r²SCAN is typically 20 to 40% too narrow, by our tests, and can be under half the real one."]}, "run_times": {"this_property": ["r²SCAN single point with electric field gradients (12 atoms, 180 k-points): 28 s on 16 vCPUs (Intel Xeon).", "r²SCAN single point (12 atoms, 180 k-points): 15 s on 16 vCPUs (AMD EPYC).", "Together these used 11 vCPU-minutes."]}}